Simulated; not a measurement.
{"film": "borosilicate glass with four B to 15 Si", "guest": "Ru", "charge": "0", "method": "Plane-wave PAW DFT in our DFT code, at Γ, in fixed periodic cells with one added atom of the guest. Many starts were proposed by a learned potential, and r²SCAN found every structure here, with a cutoff of 330 eV, coarse grids and a held total spin. Energies are single points at those structures, with a free spin and the program's search for lower electronic states, in r²SCAN, r²SCAN+rVV10 and PBEsol at 570 eV, and in HSE06 and DD-PBE0 at 510 eV. (The cutoffs are smooth, and the program's warnings quote their upper ends, 10% higher.) Another method may prefer another site, spin or path than r²SCAN's. DD-PBE0 is PBE0 with 1/ε∞ of exact exchange, here 0.47. A full shell with a wide gap was tested for a magnetic state only in r²SCAN. There is no spin–orbit coupling, and no thermal or zero-point term. A cell's highest filled and lowest empty Kohn–Sham levels are given where they lie at the guest, shifted for its images, which can put them outside the gap.", "cells": "The film is modelled by 5 periodic cells, with no surface, which were chosen from 12 for a low energy and a wide gap. Each was built from chosen groups, with no dangling bond, by Wooten, Winer and Weaire's bond switching on our own rough springs, at a chosen 2.12 g/cm³, so its chemistry is assumed, and a deposited film has more defects. The learned potential PET-MAD-S 1.6 then relaxed each, with or without a brief anneal, and kept whichever of 40 or more local disturbances lowered it, and r²SCAN+rVV10 relaxed it to zero stress. This record uses 2 of them.", "check_against_measurements": "This film and charge haven't been checked. In the method's main check, which it missed, singly charged ions' barriers in SiO₂ and As₂Se₃ were about a quarter too low. Six looser comparisons were from 56% too low to 31% too high, and four disputed or doubtful measurements were missed by factors of 2 to 9.", "known_errors": "Cells' barriers scatter by a median 21% of their mean. A missed chain leaves a barrier too high, and a missed site too low. Searched twice as hard from another seed, 11 barriers under 2.8 eV moved by a mean of 7% (37% at worst). Higher ones are usually too high: 11 moved by a mean of 12% (39% at worst), mostly downwards. The RPA, at r²SCAN's structures, differed from 113 full shells' barriers by a mean of 4%, and VASP's r²SCAN from 14 barriers by 1%. In cells four times as large, 9 barriers at charge +1 moved by a mean of 1.4%, and 3 other saddles weren't found again. Real films have rarer and deeper traps, and other defects, than a few small cells do.", "film_alone": {"atoms_in_a_cell": {"Si": 30, "B": 8, "O": 72}, "density_g_per_cm3": 2.11, "r²SCAN_permittivity_at_Γ_as_a_median_of_three_cells": {"static": 3.62, "optical": 2.11}, "gap_at_Γ_eV": {"r²SCAN": 6.36, "r²SCAN+rVV10": 6.22, "PBEsol": 5.68, "HSE06": 7.48, "DD-PBE0": 10.54}}, "definitions": "A cell's barrier is the highest top on the lowest chain of hops found that takes the guest from its lowest site to a site at least 10 Å away, and counts from the lowest site. The search, in r²SCAN, pulled the guest from the low sites in many directions, ran elastic bands between some of them, converged the saddles that mattered, and relaxed to both sides of each. The other methods were run only at the first site and r²SCAN's one or two highest tops, so they can miss their own highest. It's that atom's own barrier, with no field and no other defect. The charge is the whole cell's, and the barrier has no correction for its images. The film's strain energy is that of its atoms as they stand, with the guest taken away, over the untouched film. Its lasting change compares the last site with the first, each emptied and relaxed. Two of the film's atoms count as bonded up to 0.33 Å over their covalent radii's sum, unless both are Si, Ge, B or P and they share two or more N, O or C neighbours. A bond is listed as broken or made only if their distance also changes by over 0.5 Å, and a metal's contacts with metals, Si or Ge aren't listed.", "this_charge's_mean_energy_over_the_stablest_at_mid-gap_eV": {"r²SCAN": 0.22, "HSE06": 0.74}, "mean_barrier_eV": {"r²SCAN": 1.05, "r²SCAN+rVV10": 1.05, "PBEsol": 1.17, "HSE06": 0.95, "DD-PBE0": 0.84}, "methods_spread_percent_of_r²SCAN's": 31, "methods_agree_on_the_cells'_order": true, "rates": {"about": "log₁₀ of the rate a second of such a move, from each method's mean barrier, with an assumed prefactor of 10¹³ a second, no field, and the film and the charge unchanged. An error of 0.2 eV is 1.5 powers of ten at 400 °C.", "100 °C": {"r²SCAN": -1.2, "r²SCAN+rVV10": -1.2, "PBEsol": -2.8, "HSE06": 0.2, "DD-PBE0": 1.7, "r²SCAN's_slowest_and_fastest_cells": [-1.5, -0.8]}, "400 °C": {"r²SCAN": 5.1, "r²SCAN+rVV10": 5.1, "PBEsol": 4.2, "HSE06": 5.9, "DD-PBE0": 6.7, "r²SCAN's_slowest_and_fastest_cells": [5.0, 5.3]}}, "by_cell": {"cell 1": {"search": "252 pulls and 9 bands met 126 sites and 34 converged saddles, in 14,244 force calls, of which the last 3,716 gained little or nothing.", "barrier_eV": {"r²SCAN": 1.07, "r²SCAN+rVV10": 1.05, "PBEsol": 1.15, "HSE06": 1.06, "DD-PBE0": 0.93}, "r²SCAN": {"lowest_site": {"film's_bonds_changed": "none", "neighbours_Å": "O 2.12, B 2.15, O 2.21, B 2.31", "guest's_Bader_charge_e": 0.39, "cell's_moment_μB": 2.0, "guest's_Hirshfeld_moment_μB": 1.88, "highest_filled_level": {"over_the_film's_valence_edge_eV": 3.42, "share_on_the_guest": 0.91}, "lowest_empty_level": {"over_the_film's_valence_edge_eV": 4.79, "share_on_the_guest": 0.69}, "film's_strain_energy_eV": 1.1, "atoms_within_3.6_Å_of_the_guest_xyz": "O -1.67 -1.14 -0.63; B 0.10 1.90 0.98; O 1.42 1.65 0.40; B -1.27 -1.85 0.55; O -0.80 2.58 0.15; O -1.92 -1.45 1.70; O 0.04 2.05 2.36; O 1.29 2.01 -2.21; O -0.78 -3.15 0.44; Si -2.75 -0.64 -1.76; Si 2.06 2.49 -0.86; O -2.90 0.96 -1.67; O 1.16 -2.98 -1.37"}, "highest_top": {"distance_from_the_lowest_site_Å": 8.4, "film's_bonds_changed_since_then": "none", "neighbours_Å": "O 2.16, Si 2.46, O 2.55, O 2.57", "guest's_Bader_charge_e": 0.19, "cell's_moment_μB": 2.0, "guest's_Hirshfeld_moment_μB": 1.93, "highest_filled_level": {"over_the_film's_valence_edge_eV": 4.15, "share_on_the_guest": 0.86}, "lowest_empty_level": {"over_the_film's_valence_edge_eV": 5.49, "share_on_the_guest": 0.7}, "film's_strain_energy_eV": 1.21, "atoms_within_3.6_Å_of_the_guest_xyz": "O -1.43 0.20 -1.61; Si -1.02 -1.48 -1.67; O 2.05 -1.51 -0.11; O -0.65 -0.79 2.35; O 0.45 -2.14 -2.12; O -1.89 -2.36 -0.57; B -1.33 0.33 2.79; O 1.90 -1.17 2.45; Si 1.94 -2.29 -1.54; Si 0.48 -1.82 2.90; Si 2.95 -1.50 1.26; Si -2.48 1.30 -2.18"}, "hops": [{"top_eV": 0.78, "neighbours_at_the_top_Å": "B 2.17, B 2.24, O 2.32", "next_site_eV": 0.02, "neighbours_there_Å": "B 2.15, O 2.16, O 2.25, B 2.27", "guest_moves_Å": 1.2, "film's_largest_move_Å": 0.5, "lesser_sites_passed": 3}, {"top_eV": 1.04, "neighbours_at_the_top_Å": "O 2.17, O 2.21, O 2.65", "next_site_eV": 0.35, "neighbours_there_Å": "O 2.07, O 2.10, B 2.11", "guest_moves_Å": 4.0, "film's_largest_move_Å": 0.6, "lesser_sites_passed": 3}, {"top_eV": 0.85, "top_is": "the highest point of a pull or a band, as no saddle converged", "neighbours_at_the_top_Å": "B 2.11, O 2.21, O 2.24, O 2.27", "next_site_eV": 0.42, "neighbours_there_Å": "B 2.08, O 2.18, O 2.36", "guest_moves_Å": 2.4, "film's_largest_move_Å": 0.5, "lesser_sites_passed": 3}, {"top_eV": 1.07, "neighbours_at_the_top_Å": "O 2.16, Si 2.46, O 2.55, O 2.57", "next_site_eV": 0.54, "neighbours_there_Å": "O 1.92, Si 2.27, O 2.30", "guest_moves_Å": 3.2, "film's_largest_move_Å": 1.2, "lesser_sites_passed": 2}, {"top_eV": 1.0, "neighbours_at_the_top_Å": "O 2.12, Si 2.30, O 2.38", "next_site_eV": 0.29, "neighbours_there_Å": "B 2.09, O 2.20, O 2.29", "guest_moves_Å": 2.8, "film's_largest_move_Å": 1.1, "lesser_sites_passed": 2}, {"top_eV": 0.75, "top_is": "the highest point of a pull or a band, as no saddle converged", "neighbours_at_the_top_Å": "O 2.19, O 2.40, B 2.53", "next_site_eV": 0.5, "neighbours_there_Å": "B 2.11, O 2.28, O 2.44", "guest_moves_Å": 3.1, "film's_largest_move_Å": 0.4, "lesser_sites_passed": 1}], "film's_bonds_changed_at_the_end": "none", "lasting_change_in_the_film_eV": 0.0}}, "cell 2": {"search": "118 pulls and 9 bands met 73 sites and 7 converged saddles, in 5,879 force calls, of which the last 4,301 gained little or nothing.", "barrier_eV": {"r²SCAN": 1.02, "r²SCAN+rVV10": 1.05, "PBEsol": 1.19, "HSE06": 0.84, "DD-PBE0": 0.74}, "r²SCAN": {"lowest_site": {"film's_bonds_changed": "none", "neighbours_Å": "O 2.12, B 2.15, O 2.27, O 2.56", "guest's_Bader_charge_e": 0.44, "cell's_moment_μB": 2.0, "guest's_Hirshfeld_moment_μB": 1.92, "highest_filled_level": {"over_the_film's_valence_edge_eV": 3.46, "share_on_the_guest": 0.84}, "lowest_empty_level": {"over_the_film's_valence_edge_eV": 5.06, "share_on_the_guest": 0.82}, "film's_strain_energy_eV": 1.52, "atoms_within_3.6_Å_of_the_guest_xyz": "O 0.96 1.87 0.23; B -0.28 -0.55 2.06; O -1.48 -1.03 1.38; B 2.15 1.08 0.11; O 1.32 -2.05 -0.80; O -0.42 -1.20 -2.45; O -0.43 0.56 2.93; O 0.53 -1.59 2.57; O 2.76 1.00 -1.12; Si 1.10 -1.80 -2.40; O 2.96 0.94 1.19; Si 0.53 3.37 -0.24; B 2.51 -2.39 -0.16; O -0.91 3.29 -0.92; O 0.95 1.69 -2.96"}, "highest_top": {"distance_from_the_lowest_site_Å": 4.5, "film's_bonds_changed_since_then": "none", "neighbours_Å": "Si 2.35, O 2.38, O 2.41, O 2.55", "guest's_Bader_charge_e": 0.13, "cell's_moment_μB": 2.0, "guest's_Hirshfeld_moment_μB": 1.92, "highest_filled_level": {"over_the_film's_valence_edge_eV": 4.18, "share_on_the_guest": 0.9}, "lowest_empty_level": {"over_the_film's_valence_edge_eV": 5.51, "share_on_the_guest": 0.42}, "film's_strain_energy_eV": 0.95, "atoms_within_3.6_Å_of_the_guest_xyz": "Si 0.00 -0.52 -2.30; O 1.31 -1.28 -1.53; O -0.70 2.24 -0.57; O -1.40 -1.24 -1.74; O 0.03 2.07 1.99; O -0.01 1.05 -2.84; Si -0.14 3.08 0.72; Si -0.71 2.35 -2.22; O -2.03 -2.36 1.74"}, "hops": [{"top_eV": 0.74, "top_is": "the highest point of a pull or a band, as no saddle converged", "neighbours_at_the_top_Å": "O 2.14, O 2.25", "next_site_eV": 0.45, "neighbours_there_Å": "B 2.14, O 2.23, O 2.40", "guest_moves_Å": 2.5, "film's_largest_move_Å": 0.6, "lesser_sites_passed": 1}, {"top_eV": 1.02, "neighbours_at_the_top_Å": "Si 2.35, O 2.38, O 2.41, O 2.55", "next_site_eV": 0.67, "neighbours_there_Å": "O 2.10, O 2.21, Si 2.33", "guest_moves_Å": 4.0, "film's_largest_move_Å": 0.5, "lesser_sites_passed": 2}, {"top_eV": 0.83, "neighbours_at_the_top_Å": "O 2.08, Si 2.36, O 2.39, O 2.65", "next_site_eV": 0.13, "neighbours_there_Å": "B 2.07, O 2.18, O 2.23", "guest_moves_Å": 3.8, "film's_largest_move_Å": 0.6, "lesser_sites_passed": 2}, {"top_eV": 0.87, "neighbours_at_the_top_Å": "O 2.18, O 2.37", "next_site_eV": 0.56, "neighbours_there_Å": "O 2.15, B 2.16, O 2.32, O 2.71", "guest_moves_Å": 1.5, "film's_largest_move_Å": 0.5}], "film's_bonds_changed_at_the_end": "none", "lasting_change_in_the_film_eV": 0.0}}}, "run_times": ["further relaxations at one charge, in r²SCAN at the searches' cutoff, in our DFT code, 2 runs (111 atoms): 254 to 272 s each on one H200.", "a stretch of the search for hops, in r²SCAN at the searches' cutoff, in our DFT code, 2 runs (111 atoms): 1,816 to 3,049 s each on one H200.", "bands that could complete a lower chain, in r²SCAN at the searches' cutoff, in our DFT code, 2 runs (111 atoms): 82 to 166 s each on one H100.", "a stretch of the search for hops, in r²SCAN at the searches' cutoff, in our DFT code (111 atoms): 1,141 s on one H100.", "single points in r²SCAN, with the search for lower states, in our DFT code, 6 runs (110 to 111 atoms): 118 to 1,433 s each on 8 vCPUs (AMD EPYC, AMD EPYC 9755).", "single points in r²SCAN, then r²SCAN+rVV10, then PBEsol, with the search for lower states, in our DFT code, 6 runs (111 atoms): 140 to 296 s each on 8 vCPUs (AMD EPYC, AMD EPYC 9755).", "single points in HSE06, then DD-PBE0, with the search for lower states, in our DFT code, 5 runs (111 atoms): 33 to 52 s each on one H200.", "single points in HSE06, then DD-PBE0, with the search for lower states, in our DFT code (111 atoms): 53 s on one H100.", "relaxations of the film with the guest taken out, in r²SCAN at the searches' cutoff, in our DFT code, 2 runs (110 atoms): 173 to 273 s each on 4 vCPUs (AMD EPYC, AMD EPYC 9755)."]}